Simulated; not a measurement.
{"film": "amorphous In–Ga–Zn oxide (In:Ga:Zn = 3:1:1)", "defect": "one added H", "method": "Plane-wave PAW DFT in VASP 6.6.1, with the potentials In_d, Ga_d_GW, Zn, O and H, at 450 eV, in a periodic amorphous cell of about 72 metal atoms, made self-consistent at the one k-point (¼, ¼, ¼). Each run begins with a rough one in PBEsol, which in a charged cell gives a BRMIX warning, as it starts from neutral atoms. Every run is a single point at a structure that r²SCAN relaxed in our DFT code, in a cell that a learned potential had quenched. A defect's structure is a minimum from a search about one site. It needn't be the lowest there, nor its charge the stable one. The cell has one defect for about 100 O, and a uniform background cancels any charge. Its O are matched to the perfect film's by the least movement, which also names any vacant site, and a distance from the defect is from the nearest of that site and its H. r²SCAN and LAK are meta-GGAs, and HSE06 is a screened hybrid. A shift is a core electron's binding energy, as XPS sees it, less its element's mean in the perfect cell. An initial-state shift has no hole, and is that of the depth of r²SCAN's 1s level, for the metals too. A shift with the hole comes from the cost in total energy of taking an electron from one atom's O 1s, In 3d, Ga 2p or Zn 2p shell and out of the cell, while the valence electrons relax, without spin, and the atoms and the other core electrons are held. That cost less the 1s level's depth is set against its mean over eight O, or two atoms of that metal, drawn at random from the perfect cell, and the difference is added to the initial-state shift. A defect's cell is aligned with the perfect one on the levels of the half of the atoms that lie furthest from the defect. The atoms described are any hydroxyl's O, the nearest metal to any H on metal and, where electrons are trapped, the nearby metal or pair of metals whose spheres gain most s electrons in r²SCAN. Beside an H, those must also match the metals that hold the electrons in our DFT code. If that leaves no O or no metal, the most changed one is added, which is that within 4 Å whose 1s level the defect moves most, up or down. In, Ga and Zn count as bonded to O within 2.65, 2.35 and 2.5 Å, and to H within 2.45, 2.2 and 2.25, and H to O within 1.3.", "film's_making": "The film is modelled by 8 cubic, periodic and stoichiometric cells of 168 atoms, with no surface and no hydrogen of their own. A learned potential cooled each from a melt, at 10 K/ps from 1,900 to 700 K, at no pressure. r²SCAN relaxed the cells to zero pressure, though a cube keeps a shear stress of about 1 GPa, and aged them: it put a vacancy (neutral, and +2) or a proton at each O, or a hydride beside each metal atom, relaxed, undid that and relaxed again, and kept any form that was over 0.04 eV lower with no O–O or metal–metal bond. A wider search can still find lower ones. A sputtered or ALD film isn't made so, and its structure may differ.", "known_errors": "An initial-state shift can have the wrong sign beside a defect: in our first 450 or so defects, r²SCAN's hole added 0.4 to 1.0 eV at a hydroxyl, and took 0.3 to 1.0 eV from a metal with trapped electrons, 0.2 ± 0.1 from a hydride's metal and 0.1 ± 0.2 from an O beside a vacancy. Beside a charged defect that was alone, with no free carriers, the shifts would be roughly 0.2 eV higher for each positive charge and lower for each negative one, which can be 100% of them, and that isn't added. The few drawn atoms leave the zero of the shifts with a hole unsure by about 0.04 eV, or 8% of a shift of 0.5 eV. In five defects' cells, a cutoff of 600 eV or four k-points moved r²SCAN's shifts by at most 0.01 eV, or 2% of their mean size. Between gases, such shifts were within about 5% of those of PySCF with all electrons, though each metal had only two or three gases. No larger cell was tried, and no second code has repeated a film.", "lab_check": "Against hydroxyls' measured O 1s shifts in eight crystalline hydroxides and oxyhydroxides, r²SCAN's were 14% (0.16 eV) off on average, mostly too small, which passes our bar of 25%. LAK's and HSE06's were 12% off. In amorphous InGaZnO₄, ZnGa₂O₄ and ZnAl₂O₄, seven separations of O 1s from a metal's line, less the same in that metal's own oxide, were 92% (0.23 eV) off in r²SCAN, which misses that bar, though the sources themselves scatter by 0.1 to 0.3 eV. The shifts of metal–metal bonds in GaSe and InSe had the right sign and were 33% too small, but are too few for a test. No shift at a vacancy or a hydride was checked.", "series": "XPS shifts: added H atoms in amorphous In–Ga–Zn oxide (In:Ga:Zn = 3:1:1)", "cell": {"name": "cell 3, site 71", "atoms_with_no_defect": "In42 Ga14 Zn14 O98", "side_Å": 13.0, "film's_density_g/cm³": 6.27}, "charge": "−1", "hydrogen_is": "H on metal", "atoms_within_4_Å_of_the_defect_or_described_below,_by_their_numbers_in_this_cell,_xyz_in_Å": "H 168: 0.00 0.00 0.00; In 32: 0.94 1.19 0.97; Ga 48: -0.07 -1.85 0.00; O 88: 1.35 -1.37 -1.21; O 109: -1.92 -1.59 0.19; O 151: -0.61 0.79 2.39; O 126: 0.47 2.41 -0.90; In 9: 1.55 0.88 -2.14; O 96: -2.55 1.02 -0.71; O 71: 0.39 -2.19 1.77; In 1: -2.51 0.90 1.45; O 113: 2.58 -0.10 1.64; O 145: -0.24 0.62 -3.13; O 93: 3.00 0.93 -0.68; In 29: -1.37 2.13 -2.03; Zn 61: -3.28 -0.83 -1.01; In 6: 3.53 -0.99 -0.14; In 23: -0.66 -1.02 3.49; O 159: -0.18 -3.67 -0.66; In 15: 1.05 -2.02 -3.16; O 106: 2.01 2.67 2.02", "about_this_form": ["This form came from a search for H on metal, which usually isn't the lowest at this charge: in r²SCAN a hydroxyl beside a metal–metal bond is often lower."], "atoms": [{"line": "O 1s of atom 151", "is": "the most changed O within 4 Å", "neighbours_(and_how_many_O_each_metal_has)": "In at 2.12 Å (6 O), In at 2.13 Å (6 O), In at 2.14 Å (4 O)", "from_the_defect_Å": 2.59, "in_the_perfect_film": "In at 2.07 Å (5 O), In at 2.12 Å (5 O), In at 2.15 Å (6 O)", "moved_from_there_Å": 0.43, "initial-state_shift_in_r²SCAN_eV": -0.55, "of_which_the_change_from_the_perfect_film_eV": -0.3, "shift_with_the_hole_eV": {"r²SCAN": -0.73, "LAK": -0.73, "HSE06": -0.77}}, {"line": "In 3d of atom 32", "is": "the nearest metal to an H on metal", "neighbours": "O at 2.10, 2.14, 2.20 and 2.28 Å; H at 1.81 Å; nearest metal Zn at 2.92 Å", "from_the_defect_Å": 1.81, "in_the_perfect_film": "O at 2.07, 2.08, 2.11, 2.14 and 2.51 Å; nearest metal Zn at 2.87 Å", "moved_from_there_Å": 0.17, "initial-state_shift_in_r²SCAN_eV": 0.01, "of_which_the_change_from_the_perfect_film_eV": -0.17, "shift_with_the_hole_eV": {"r²SCAN": -0.18, "LAK": -0.21, "HSE06": -0.22}}], "other_atoms_within_4_Å": {"columns": "the atom (and its neighbours), its distance from the defect in Å, its initial-state shift in r²SCAN, and the change in that from the perfect film, in eV", "rows": ["Ga 48 (4 O and 1 H, was 4 O) 1.85 -0.12 0.01", "O 88 (In3Ga, was In2Ga) 2.28 0.03 -0.24", "O 109 (InGaZn) 2.51 -0.53 -0.13", "O 126 (In4, was In3) 2.61 -0.13 -0.06", "In 9 (6 O) 2.78 -0.42 0.08", "O 96 (In2Zn2) 2.83 -0.50 -0.03", "O 71 (In2GaZn) 2.84 -0.20 -0.11", "In 1 (6 O, was 5 O) 3.04 -0.29 0.04", "O 113 (In3Zn) 3.06 -0.28 -0.29", "O 145 (In2Ga) 3.20 -0.11 0.03", "O 93 (In3, was In4) 3.22 -0.22 -0.25", "In 29 (5 O) 3.25 -0.24 0.01", "Zn 61 (4 O) 3.53 -0.08 0.04", "In 6 (6 O, was 5 O) 3.67 -0.20 -0.20", "In 23 (6 O) 3.70 -0.43 -0.11", "O 159 (InGa2) 3.74 -0.09 -0.27", "In 15 (5 O) 3.90 0.20 -0.24", "O 106 (InZn2) 3.91 -0.13 -0.09"]}, "initial-state_shifts_in_r²SCAN_of_the_cell's_98_O": {"mean_change_from_the_perfect_film_of_the_11_within_4_Å_eV": -0.16, "greatest_eV": {"here": 0.85, "at_the_same_sites_in_the_perfect_film": 0.94}, "number_over_+0.8_eV": {"here": 3, "at_the_same_sites_in_the_perfect_film": 3}}, "rough_addition_to_the_shifts_beside_the_defect_if_it_were_alone,_with_no_background_or_free_carriers,_as_a_point_charge_in_the_film's_calculated_static_permittivity_eV": -0.18, "mean_seconds_for_one_hole_on_16_vCPUs,_with_the_last_two_starting_from_r²SCAN's_orbitals": {"the start in PBEsol": 258, "r²SCAN": 411, "LAK": 534, "HSE06": 2634}, "run_times": ["r²SCAN ground state, with core levels and field gradients, in VASP, 2 runs (168 to 169 atoms): 531 to 705 s each on 16 vCPUs (AMD EPYC, Intel Xeon).", "single points with a core hole in r²SCAN, then LAK, then HSE06, in VASP, 2 runs (169 atoms): 3,628 to 4,046 s each on 16 vCPUs (AMD EPYC, Intel Xeon).", "LAK ground state, with core levels and field gradients, in VASP (169 atoms): 744 s on 16 vCPUs (Intel Xeon).", "HSE06 ground state, with core levels and field gradients, in VASP (169 atoms): 2,447 s on 16 vCPUs (Intel Xeon)."]}